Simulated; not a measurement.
{"material": "amorphous Ta₂O₅ on Si", "family": "amorphous insulators on silicon, germanium and other cubic channels", "design": {"channel": "Si", "host": "Ta", "guest": null, "share": 0.1, "nitrogen": 0}, "what": "one periodic stack of amorphous Ta₂O₅ and Si(001), with two interfaces", "formula": "Ta30O91Si88", "method": "A stack is periodic, with two abrupt interfaces on Si(001), and has no native oxide, interlayer, hydrogen or fixed charge. The insulator has just enough extra anions to take the electrons of the faces' cut bonds. The insulator was melted and quenched between the faces by the learned potential PET-MAD, with every mass set to 25 u, under restraints that keep the channel whole, its back bonds free of anions, the anions apart and the film unpolarised. Then r²SCAN relaxed it for up to about eight steps at one k-point, with the channel's inner planes held, and lined up the two sides by the potentials at their atoms. The insulator's edges are medians over 6 cells of the glass alone, which PET-MAD quenched and r²SCAN relaxed. They are from PBE0 with 1/ε∞ of exact exchange, in one snapshot of PET-MAD's zero-point and 300 K vibrations. The channel's edges are HSE06's at r²SCAN's lattice, with the valence edge raised as spin–orbit coupling raises r²SCAN's. The code is our DFT code, but for the channel's lattice and spin–orbit shift and the glass's ε∞, which are VASP's.", "check_against_measurements": {"summary": "This method failed its check, against internal photoemission from one group on 12 channels and photoemission from seven groups on silicon. Between channels, a change in the insulator's conduction edge over the channel's valence edge was 0.68 eV off (root mean square), where 0.5 was allowed and predicting no change gives 0.70. A change of insulator was 0.69 eV off for electrons, against 0.64, and 0.87 for holes, against 0.92. Without silica, both were about twice as far off as predicting no change. Against internal photoemission, the conduction edges of insulators other than silica lay 0.5 eV too low on silicon, on average, and 0.5 eV too high on germanium. Barriers for holes were 0.7 eV too high on average, and Al₂O₃'s and HfO₂'s on silicon 0.9 to 2.3 eV too high. Nine of the alloy channels weren't compared, SiGe among them. The channel's gap, which the barrier for electrons subtracts, is unchecked, as are the density, the permittivity and the bonds.", "properties": {}}, "caveats": ["The potential feels no long-range field, and it sets where the ions near the interface end up, and so the interface's dipole. Melting eight pairs again in r²SCAN moved their mean barriers by up to 0.7 eV, and the standard errors leave that out.", "A stack has a gap if r²SCAN gives it over 0.3 eV at its one k-point. The others are averaged in, and the mean is unsound if they are the majority.", "By our own rule, a cell is partly crystallised if its cations' strongest Bragg peak is over half a perfect crystal's. Glassy ones have 0.15 to 0.4 of it, and some lie between.", "The hybrid's gaps of these glasses can miss those of real films by about 2 eV either way. Silica's is 9.9 eV against a measured 8.9 (Afanas'ev and Stesmans, 2000)."], "against_photoemission": "In this design's mean, the barrier for holes is 0.93 eV above one group's measured value.", "this_stack": {"electron_barrier_ev": 0.144, "hole_barrier_ev": 4.418, "r2scan_gap_at_one_k_point_ev": 0.249}, "mean_of_all_stacks": {"electron_barrier_ev": 0.481, "hole_barrier_ev": 4.081, "percent_with_a_gap": 60.0}, "partly_crystallised": false, "strongest_bragg_peak_of_the_cations": 0.285, "mean_atom_of_the_channel_faces": {"bonds_to_insulator_anions": 2.125, "bonds_to_insulator_cations": 0.0, "bonds_along_the_face": 0.0, "share_with_under_four_bonds": 0.0}, "largest_force_left_ev_angstrom": 0.105, "quench_ps": 13.8, "structure_from_learned_potential": {"lattice_angstrom": [[10.88, 0.0, 0.0], [0.0, 10.88, 0.0], [0.0, 0.0, 32.012]], "sites_fractional": [["Si", 0.0335, 0.0071, 0.4276], ["Si", 0.218, 0.2352, 0.4227], ["Si", 0.9772, 0.4815, 0.4229], ["Si", 0.3001, 0.7657, 0.4443], ["Si", 0.4685, 0.9941, 0.4241], ["Si", 0.7715, 0.2747, 0.4232], ["Si", 0.5203, 0.5201, 0.423], ["Si", 0.7141, 0.7385, 0.4225], ["Si", 0.1158, 0.3756, 0.3796], ["Si", 0.3686, 0.1346, 0.3818], ["Si", 0.1364, 0.8672, 0.3834], ["Si", 0.3669, 0.6317, 0.3863], ["Si", 0.6261, 0.3766, 0.3814], ["Si", 0.8774, 0.1165, 0.3867], ["Si", 0.6097, 0.8802, 0.3814], ["Si", 0.8734, 0.6358, 0.3848], ["Si", 0.9941, 0.2433, 0.3397], ["Si", 0.2483, 0.9998, 0.3401], ["Si", 0.0027, 0.754, 0.3412], ["Si", 0.2493, 0.5024, 0.3413], ["Si", 0.4999, 0.2522, 0.3399], ["Si", 0.7487, 0.9998, 0.3417], ["Si", 0.4929, 0.7479, 0.3399], ["Si", 0.7532, 0.5048, 0.3404], ["Si", 0.125, 0.125, 0.2974], ["Si", 0.375, 0.375, 0.2974], ["Si", 0.125, 0.625, 0.2974], ["Si", 0.375, 0.875, 0.2974], ["Si", 0.625, 0.125, 0.2974], ["Si", 0.875, 0.375, 0.2974], ["Si", 0.625, 0.625, 0.2974], ["Si", 0.875, 0.875, 0.2974], ["Si", 0.0, 0.0, 0.2549], ["Si", 0.25, 0.25, 0.2549], ["Si", 0.0, 0.5, 0.2549], ["Si", 0.25, 0.75, 0.2549], ["Si", 0.5, 0.0, 0.2549], ["Si", 0.75, 0.25, 0.2549], ["Si", 0.5, 0.5, 0.2549], ["Si", 0.75, 0.75, 0.2549], ["Si", 0.125, 0.375, 0.2124], ["Si", 0.375, 0.125, 0.2124], ["Si", 0.125, 0.875, 0.2124], ["Si", 0.375, 0.625, 0.2124], ["Si", 0.625, 0.375, 0.2124], ["Si", 0.875, 0.125, 0.2124], ["Si", 0.625, 0.875, 0.2124], ["Si", 0.875, 0.625, 0.2124], ["Si", 0.0, 0.25, 0.1699], ["Si", 0.25, 0.0, 0.1699], ["Si", 0.0, 0.75, 0.1699], ["Si", 0.25, 0.5, 0.1699], ["Si", 0.5, 0.25, 0.1699], ["Si", 0.75, 0.0, 0.1699], ["Si", 0.5, 0.75, 0.1699], ["Si", 0.75, 0.5, 0.1699], ["Si", 0.125, 0.125, 0.1274], ["Si", 0.375, 0.375, 0.1274], ["Si", 0.125, 0.625, 0.1274], ["Si", 0.375, 0.875, 0.1274], ["Si", 0.625, 0.125, 0.1274], ["Si", 0.875, 0.375, 0.1274], ["Si", 0.625, 0.625, 0.1274], ["Si", 0.875, 0.875, 0.1274], ["Si", 0.9994, 0.003, 0.0846], ["Si", 0.2523, 0.2496, 0.0836], ["Si", 0.0037, 0.499, 0.0851], ["Si", 0.2441, 0.7557, 0.0851], ["Si", 0.4964, 0.0049, 0.0859], ["Si", 0.7376, 0.261, 0.0861], ["Si", 0.4975, 0.5011, 0.0823], ["Si", 0.7513, 0.7491, 0.0857], ["Si", 0.1312, 0.3781, 0.041], ["Si", 0.3701, 0.1193, 0.0414], ["Si", 0.1246, 0.883, 0.0398], ["Si", 0.3678, 0.6315, 0.0429], ["Si", 0.6187, 0.3766, 0.0363], ["Si", 0.8682, 0.1367, 0.0489], ["Si", 0.6294, 0.8812, 0.0467], ["Si", 0.8758, 0.6241, 0.0439], ["Si", 0.9749, 0.2708, 0.0061], ["Si", 0.2594, 0.9404, 0.9833], ["Si", 0.0147, 0.7315, 0.0013], ["Si", 0.2294, 0.5279, 0.9974], ["Si", 0.5155, 0.215, 0.9964], ["Si", 0.7356, 0.0271, 0.0063], ["Si", 0.4829, 0.7796, 0.0077], ["Si", 0.7797, 0.4818, 0.9994], ["O", 0.8416, 0.3613, 0.8456], ["O", 0.8686, 0.3836, 0.4345], ["Ta", 0.5005, 0.3753, 0.7345], ["O", 0.1008, 0.6725, 0.5499], ["O", 0.5862, 0.0155, 0.7517], ["O", 0.5253, 0.0635, 0.4647], ["Ta", 0.2752, 0.4699, 0.599], ["O", 0.7205, 0.798, 0.9165], ["O", 0.1998, 0.3874, 0.6471], ["O", 0.0782, 0.9634, 0.7307], ["Ta", 0.6997, 0.5055, 0.6599], ["O", 0.699, 0.2273, 0.5556], ["O", 0.4407, 0.961, 0.905], ["O", 0.5027, 0.749, 0.7301], ["Ta", 0.1834, 0.2911, 0.6958], ["O", 0.4918, 0.7173, 0.8874], ["Ta", 0.4075, 0.8391, 0.8607], ["Ta", 0.6172, 0.1494, 0.5071], ["O", 0.3657, 0.5668, 0.5541], ["O", 0.2398, 0.3075, 0.468], ["O", 0.403, 0.9603, 0.6837], ["O", 0.2754, 0.4925, 0.9504], ["O", 0.7015, 0.6377, 0.621], ["O", 0.2132, 0.8329, 0.9507], ["O", 0.7613, 0.855, 0.5867], ["O", 0.1724, 0.7631, 0.4723], ["Ta", 0.1071, 0.7862, 0.9053], ["O", 0.0227, 0.1796, 0.9691], ["O", 0.1275, 0.4458, 0.8369], ["O", 0.0112, 0.2599, 0.6956], ["O", 0.561, 0.4956, 0.6922], ["O", 0.7899, 0.0283, 0.8852], ["O", 0.3585, 0.9033, 0.4403], ["O", 0.9572, 0.7252, 0.6239], ["Ta", 0.8504, 0.6551, 0.7475], ["O", 0.403, 0.7389, 0.8097], ["O", 0.0485, 0.5052, 0.4682], ["O", 0.3585, 0.3908, 0.8744], ["O", 0.2681, 0.805, 0.7288], ["O", 0.8408, 0.1152, 0.7326], ["O", 0.6238, 0.6245, 0.438], ["Ta", 0.0602, 0.8204, 0.5131], ["O", 0.7106, 0.2345, 0.468], ["O", 0.9727, 0.7748, 0.9537], ["Ta", 0.79, 0.7839, 0.637], ["Ta", 0.3825, 0.1185, 0.9087], ["O", 0.1147, 0.8961, 0.563], ["O", 0.5443, 0.7048, 0.9693], ["O", 0.741, 0.8135, 0.4657], ["O", 0.6734, 0.3095, 0.732], ["O", 0.2565, 0.0688, 0.9535], ["O", 0.6037, 0.418, 0.8328], ["O", 0.0027, 0.2679, 0.5067], ["O", 0.4254, 0.5148, 0.7593], ["O", 0.2268, 0.6295, 0.6218], ["O", 0.1651, 0.3785, 0.747], ["O", 0.1274, 0.1219, 0.4356], ["O", 0.3929, 0.7071, 0.4804], ["Ta", 0.8576, 0.8974, 0.9165], ["O", 0.8492, 0.8309, 0.7579], ["O", 0.0079, 0.9476, 0.4745], ["O", 0.6629, 0.3785, 0.623], ["O", 0.2206, 0.1201, 0.6918], ["Ta", 0.4821, 0.5972, 0.5138], ["O", 0.113, 0.6213, 0.9913], ["Ta", 0.1129, 0.7501, 0.6018], ["Ta", 0.533, 0.36, 0.8809], ["O", 0.6288, 0.1185, 0.9869], ["O", 0.6823, 0.9944, 0.5244], ["O", 0.419, 0.3758, 0.6023], ["O", 0.2375, 0.1404, 0.8789], ["O", 0.1364, 0.6195, 0.8968], ["O", 0.4012, 0.897, 0.9911], ["O", 0.4712, 0.2416, 0.7773], ["Ta", 0.8517, 0.2967, 0.7236], ["O", 0.7814, 0.6653, 0.6933], ["O", 0.5483, 0.4868, 0.9178], ["O", 0.8973, 0.7721, 0.524], ["O", 0.601, 0.4782, 0.5414], ["O", 0.4658, 0.9684, 0.823], ["O", 0.7094, 0.1519, 0.8169], ["Ta", 0.3513, 0.6758, 0.7608], ["O", 0.9555, 0.8037, 0.8759], ["O", 0.6827, 0.2688, 0.9021], ["O", 0.4564, 0.2364, 0.9471], ["O", 0.6001, 0.7223, 0.5314], ["Ta", 0.0918, 0.1435, 0.9166], ["O", 0.4723, 0.4768, 0.4697], ["Ta", 0.0748, 0.4889, 0.7834], ["O", 0.9228, 0.5864, 0.8069], ["Ta", 0.1158, 0.3772, 0.5023], ["O", 0.968, 0.1839, 0.8783], ["O", 0.4882, 0.1787, 0.8621], ["O", 0.3755, 0.3145, 0.7033], ["Ta", 0.6323, 0.6464, 0.9231], ["O", 0.7472, 0.5591, 0.9573], ["Ta", 0.2079, 0.4554, 0.8946], ["Ta", 0.575, 0.3403, 0.5718], ["O", 0.6569, 0.8754, 0.6686], ["O", 0.169, 0.8759, 0.6459], ["O", 0.9232, 0.3723, 0.7678], ["Ta", 0.7971, 0.198, 0.8669], ["O", 0.9997, 0.5925, 0.7333], ["O", 0.7165, 0.564, 0.7712], ["O", 0.1704, 0.4056, 0.559], ["O", 0.8201, 0.9706, 0.9695], ["Ta", 0.9107, 0.9614, 0.7244], ["Ta", 0.5419, 0.9006, 0.7097], ["Ta", 0.7695, 0.5059, 0.8266], ["O", 0.1989, 0.6128, 0.7783], ["Ta", 0.731, 0.8305, 0.5248], ["O", 0.0411, 0.9778, 0.916], ["Ta", 0.2253, 0.9422, 0.6943], ["Ta", 0.547, 0.1098, 0.8026], ["O", 0.4829, 0.2351, 0.5312], ["O", 0.8794, 0.3738, 0.9868], ["O", 0.7282, 0.6049, 0.8694], ["O", 0.2374, 0.8376, 0.8666], ["O", 0.8891, 0.9105, 0.6711], ["O", 0.1236, 0.3289, 0.9165], ["O", 0.8375, 0.4264, 0.6834]]}, "structure_after_r2scan": {"lattice_angstrom": [[10.88, 0.0, 0.0], [0.0, 10.88, 0.0], [0.0, 0.0, 32.012]], "sites_fractional": [["Si", 0.0374, 0.0006, 0.4257], ["Si", 0.2177, 0.2289, 0.4224], ["Si", 0.9765, 0.4754, 0.4225], ["Si", 0.2937, 0.7568, 0.4367], ["Si", 0.4692, 0.9837, 0.4234], ["Si", 0.7756, 0.2682, 0.4208], ["Si", 0.5267, 0.5115, 0.4201], ["Si", 0.715, 0.7317, 0.4208], ["Si", 0.1162, 0.3707, 0.3795], ["Si", 0.3716, 0.1308, 0.3826], ["Si", 0.1437, 0.8596, 0.3838], ["Si", 0.3734, 0.6208, 0.3847], ["Si", 0.6315, 0.3695, 0.3794], ["Si", 0.8811, 0.1107, 0.3863], ["Si", 0.6112, 0.8749, 0.3806], ["Si", 0.8767, 0.6322, 0.3846], ["Si", 0.9935, 0.2413, 0.3392], ["Si", 0.2486, 0.9992, 0.34], ["Si", 0.0038, 0.7538, 0.3409], ["Si", 0.248, 0.499, 0.3406], ["Si", 0.4988, 0.2493, 0.3393], ["Si", 0.7484, 0.9983, 0.3412], ["Si", 0.4925, 0.7453, 0.339], ["Si", 0.7542, 0.5041, 0.3397], ["Si", 0.125, 0.125, 0.2974], ["Si", 0.375, 0.375, 0.2974], ["Si", 0.125, 0.625, 0.2974], ["Si", 0.375, 0.875, 0.2974], ["Si", 0.625, 0.125, 0.2974], ["Si", 0.875, 0.375, 0.2974], ["Si", 0.625, 0.625, 0.2974], ["Si", 0.875, 0.875, 0.2974], ["Si", 0.0, 0.0, 0.2549], ["Si", 0.25, 0.25, 0.2549], ["Si", 0.0, 0.5, 0.2549], ["Si", 0.25, 0.75, 0.2549], ["Si", 0.5, 0.0, 0.2549], ["Si", 0.75, 0.25, 0.2549], ["Si", 0.5, 0.5, 0.2549], ["Si", 0.75, 0.75, 0.2549], ["Si", 0.125, 0.375, 0.2124], ["Si", 0.375, 0.125, 0.2124], ["Si", 0.125, 0.875, 0.2124], ["Si", 0.375, 0.625, 0.2124], ["Si", 0.625, 0.375, 0.2124], ["Si", 0.875, 0.125, 0.2124], ["Si", 0.625, 0.875, 0.2124], ["Si", 0.875, 0.625, 0.2124], ["Si", 0.0, 0.25, 0.1699], ["Si", 0.25, 0.0, 0.1699], ["Si", 0.0, 0.75, 0.1699], ["Si", 0.25, 0.5, 0.1699], ["Si", 0.5, 0.25, 0.1699], ["Si", 0.75, 0.0, 0.1699], ["Si", 0.5, 0.75, 0.1699], ["Si", 0.75, 0.5, 0.1699], ["Si", 0.125, 0.125, 0.1274], ["Si", 0.375, 0.375, 0.1274], ["Si", 0.125, 0.625, 0.1274], ["Si", 0.375, 0.875, 0.1274], ["Si", 0.625, 0.125, 0.1274], ["Si", 0.875, 0.375, 0.1274], ["Si", 0.625, 0.625, 0.1274], ["Si", 0.875, 0.875, 0.1274], ["Si", 0.0013, 0.9998, 0.085], ["Si", 0.2561, 0.2451, 0.0833], ["Si", 0.0054, 0.4966, 0.0855], ["Si", 0.2461, 0.7527, 0.085], ["Si", 0.498, 0.0027, 0.0852], ["Si", 0.7405, 0.2577, 0.0859], ["Si", 0.4999, 0.4984, 0.0825], ["Si", 0.7533, 0.7467, 0.0861], ["Si", 0.1319, 0.3728, 0.0418], ["Si", 0.366, 0.1095, 0.0384], ["Si", 0.1218, 0.8757, 0.04], ["Si", 0.37, 0.6267, 0.0427], ["Si", 0.6191, 0.3715, 0.0358], ["Si", 0.87, 0.1313, 0.0486], ["Si", 0.6305, 0.8755, 0.0465], ["Si", 0.8756, 0.6189, 0.0442], ["Si", 0.9768, 0.2668, 0.0065], ["Si", 0.265, 0.9464, 0.989], ["Si", 0.0173, 0.7224, 0.0025], ["Si", 0.2304, 0.5211, 0.9988], ["Si", 0.5193, 0.2073, 0.9965], ["Si", 0.7373, 0.0205, 0.0067], ["Si", 0.4854, 0.7734, 0.0069], ["Si", 0.7819, 0.4747, 0.0007], ["O", 0.8466, 0.3463, 0.8429], ["O", 0.8656, 0.3806, 0.4348], ["Ta", 0.5142, 0.3591, 0.7336], ["O", 0.1024, 0.6505, 0.5471], ["O", 0.5963, 0.003, 0.7518], ["O", 0.5294, 0.0461, 0.4651], ["Ta", 0.2859, 0.4553, 0.5958], ["O", 0.7271, 0.7871, 0.915], ["O", 0.2146, 0.3728, 0.6465], ["O", 0.0978, 0.9438, 0.7279], ["Ta", 0.7135, 0.4863, 0.658], ["O", 0.7121, 0.2238, 0.5506], ["O", 0.4447, 0.9505, 0.9037], ["O", 0.5166, 0.7393, 0.7328], ["Ta", 0.1984, 0.2735, 0.6937], ["O", 0.4999, 0.7055, 0.8849], ["Ta", 0.4116, 0.8273, 0.8599], ["Ta", 0.6255, 0.1353, 0.5049], ["O", 0.3686, 0.55, 0.5497], ["O", 0.2394, 0.3046, 0.4671], ["O", 0.4197, 0.9413, 0.683], ["O", 0.2798, 0.4789, 0.9523], ["O", 0.7137, 0.6204, 0.6195], ["O", 0.2134, 0.8375, 0.953], ["O", 0.7705, 0.8377, 0.5858], ["O", 0.171, 0.7425, 0.4683], ["Ta", 0.1159, 0.7792, 0.9087], ["O", 0.0262, 0.1762, 0.9691], ["O", 0.1389, 0.4349, 0.8359], ["O", 0.0261, 0.2416, 0.6937], ["O", 0.5743, 0.477, 0.6901], ["O", 0.7953, 0.0163, 0.8852], ["O", 0.3613, 0.8925, 0.4401], ["O", 0.968, 0.707, 0.6217], ["Ta", 0.863, 0.6341, 0.7466], ["O", 0.3953, 0.7269, 0.8086], ["O", 0.0461, 0.5008, 0.468], ["O", 0.3645, 0.3783, 0.8761], ["O", 0.2803, 0.7799, 0.7228], ["O", 0.8573, 0.0937, 0.7304], ["O", 0.6246, 0.6192, 0.4382], ["Ta", 0.0623, 0.8032, 0.5084], ["O", 0.7112, 0.2211, 0.4643], ["O", 0.9742, 0.7655, 0.9547], ["Ta", 0.8026, 0.7656, 0.6353], ["Ta", 0.3859, 0.1076, 0.9088], ["O", 0.1241, 0.8743, 0.5584], ["O", 0.5458, 0.6981, 0.9679], ["O", 0.7446, 0.8097, 0.4635], ["O", 0.6864, 0.2918, 0.7306], ["O", 0.258, 0.0649, 0.9523], ["O", 0.6075, 0.4055, 0.8333], ["O", 0.004, 0.2627, 0.5041], ["O", 0.4385, 0.5002, 0.7574], ["O", 0.2386, 0.6149, 0.6181], ["O", 0.1784, 0.3559, 0.746], ["O", 0.1306, 0.1143, 0.4365], ["O", 0.388, 0.6938, 0.4765], ["Ta", 0.8642, 0.8879, 0.9176], ["O", 0.8682, 0.81, 0.7553], ["O", 0.0114, 0.9355, 0.4726], ["O", 0.6753, 0.365, 0.6197], ["O", 0.2359, 0.1028, 0.6878], ["Ta", 0.4824, 0.5897, 0.5084], ["O", 0.1169, 0.6157, 0.9894], ["Ta", 0.122, 0.7321, 0.5972], ["Ta", 0.5389, 0.3467, 0.8822], ["O", 0.6315, 0.1103, 0.9858], ["O", 0.6943, 0.9841, 0.5249], ["O", 0.4309, 0.3653, 0.6002], ["O", 0.2427, 0.1368, 0.8787], ["O", 0.1492, 0.6124, 0.8978], ["O", 0.4052, 0.8883, 0.9889], ["O", 0.482, 0.2284, 0.7765], ["Ta", 0.8662, 0.2742, 0.7216], ["O", 0.7962, 0.6414, 0.6917], ["O", 0.5554, 0.4767, 0.9174], ["O", 0.8998, 0.7535, 0.5212], ["O", 0.6066, 0.4698, 0.5373], ["O", 0.4751, 0.9526, 0.822], ["O", 0.718, 0.1358, 0.8165], ["Ta", 0.3602, 0.6596, 0.7587], ["O", 0.9663, 0.7967, 0.8773], ["O", 0.6904, 0.2575, 0.9017], ["O", 0.4645, 0.2275, 0.9456], ["O", 0.6009, 0.7148, 0.5282], ["Ta", 0.0986, 0.1362, 0.9176], ["O", 0.4762, 0.4644, 0.4662], ["Ta", 0.0864, 0.4682, 0.7822], ["O", 0.9319, 0.5651, 0.8046], ["Ta", 0.1163, 0.373, 0.5017], ["O", 0.9743, 0.1736, 0.8779], ["O", 0.4933, 0.1656, 0.8609], ["O", 0.3916, 0.2966, 0.7019], ["Ta", 0.6381, 0.6378, 0.9233], ["O", 0.7503, 0.5524, 0.9581], ["Ta", 0.2154, 0.4475, 0.8964], ["Ta", 0.5861, 0.3322, 0.5676], ["O", 0.6752, 0.8558, 0.6695], ["O", 0.1865, 0.8606, 0.6413], ["O", 0.9393, 0.347, 0.7659], ["Ta", 0.8047, 0.1844, 0.8669], ["O", 0.0097, 0.5676, 0.7313], ["O", 0.7248, 0.5472, 0.7702], ["O", 0.1752, 0.3868, 0.5592], ["O", 0.8223, 0.9607, 0.9701], ["Ta", 0.9301, 0.9409, 0.7221], ["Ta", 0.5588, 0.8865, 0.7101], ["Ta", 0.7741, 0.4918, 0.8262], ["O", 0.2077, 0.5926, 0.7745], ["Ta", 0.7354, 0.8179, 0.5225], ["O", 0.0425, 0.9725, 0.9171], ["Ta", 0.2413, 0.9235, 0.69], ["Ta", 0.5553, 0.097, 0.8033], ["O", 0.4923, 0.22, 0.5309], ["O", 0.8815, 0.3685, 0.9863], ["O", 0.7363, 0.5903, 0.8694], ["O", 0.2424, 0.8305, 0.868], ["O", 0.9067, 0.8925, 0.669], ["O", 0.1223, 0.3241, 0.9157], ["O", 0.85, 0.4024, 0.6809]]}, "definitions": "The barrier for holes is the channel's valence edge less the insulator's, and that for electrons is the insulator's conduction edge less the channel's. By our own rule, the glass's valence edge passes over one filled level for every 20 anions, which in oxides usually puts it 0.2 to 0.7 eV under the highest, and with nitrogen can put it further. Its conduction edge passes over up to as many empty levels that are spread over fewer than ten atoms.", "run_times": ["r²SCAN and HSE06 on the channel's crystal in our DFT code (8 atoms): 26 s on 16 vCPUs (Intel Xeon).", "melt, quench and vibrations of the glass with PET-MAD, 6 runs (98 atoms): 900 to 1,981 s each on 4 vCPUs (AMD EPYC, Intel Xeon).", "r²SCAN relaxation of the glass in our DFT code, 6 runs (98 atoms): 135 to 507 s each on 16 vCPUs (AMD EPYC, Intel Xeon).", "levels of the glass in our DFT code, once with HSE06 and twice with dielectric-dependent PBE0, 6 runs (98 atoms): 205 to 414 s each on 16 vCPUs (AMD EPYC).", "melt and quench of the insulator on the channel with PET-MAD, 10 runs (209 atoms): 581 to 1,205 s each on 16 vCPUs (AMD EPYC, Intel Xeon).", "r²SCAN relaxation of the stack in our DFT code, 10 runs (209 atoms): 126 to 290 s each on 16 vCPUs (AMD EPYC, Intel Xeon)."]}